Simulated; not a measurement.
{"formula": "LaMgAl", "space_group": "P-62m", "property": "optical response and colour of a metal", "method": {"name": "r²SCAN", "program": "dft", "known_error": "In our tests on 21 metals, its reflectance near 633 nm missed the measured one by 4 percentage points in the median, but by 19 to 28 in copper, TiN and AuAl₂, and in an earlier test by 38 in VN."}, "notes": ["The spectrum is that of independent particles, without local fields or spin–orbit coupling. The free electrons' damping isn't calculated, but taken as 0.1 eV. The transitions between bands are smeared by 0.1 eV, and their lifetimes, which would smooth peaks and dips, are left out.", "A reflectance is a flat surface's at normal incidence, and the colour is that of its mirror reflection in daylight. They and ε are means over polarisations. The film is free-standing and has that mean ε, and the sunlight is AM1.5G. The sphere is far smaller than the wavelength, and a value for a range is a mean over photon energy.", "r²SCAN misplaces the f levels of La, so the transitions from or to them are unreliable."], "caution": "Some of these results are doubtful; see the notes after them.", "structure": {"cell": {"a": 7.674, "c": 4.742}, "sites": [["La", "3f", 0.429, 0, 0], ["Mg", "3g", 0.7607, 0, 0.5], ["Al", "1a", 0, 0, 0], ["Al", "2d", "1/3", "2/3", 0.5]], "relaxed_in": "r²SCAN", "starting_structure": "a calculated one from the Open Quantum Materials Database"}, "values": {"unscreened_plasma_energy_of_free_electrons_eV": null, "polarisation_of_plasmon_and_onset": "none, as they are those of the mean ε", "lowest_plasmon_eV": null, "interband_onset_eV": null, "reflectance_percent": {"450 nm": 62, "550 nm": 63, "633 nm": 65, "650 nm": 65}, "permittivity_at_633_nm": {"ε1": -9.3, "ε2": 25}, "interband_ε2": {"0.5 eV": 41, "0.75 eV": 39, "1 eV": 45, "1.25 eV": 39, "1.5 eV": 40, "2 eV": 24, "3 eV": 8.6, "5 eV": 6.2}, "plasmonic_quality_−ε1/ε2_at_633_nm": 0.37, "colour_CIELAB": {"L*": 84, "a*": 0, "b*": 0, "C*": 1}, "sunlight_absorbed_by_an_opaque_piece_percent": 38, "daylight_through_a_10_nm_film_percent": 20, "width_of_hyperbolic_range_eV": 0.0, "absorption_of_a_small_sphere_in_water_um2_per_um3": {"400 to 700 nm": 17, "700 to 1350 nm": 3.4}, "mean_interband_ε2_from_800_to_2500_nm": 42}, "ground_state": {"method": "r²SCAN", "program": "dft", "energy_above_hull_meV_per_atom": 8, "magnetic_order": "none"}, "notes_on_the_results": {"notes": ["In this method it is a semimetal, whose few free carriers depend on how the Fermi level is smeared. Their plasma energy comes out about 1.5 eV (1.2 across c and 1.9 along c), which is too rough to count as a value, and the plasmon gets none either.", "Up to 8 eV, the mean ε₂ of the transitions between bands has local peaks of 47 at 1.1 eV and 7.9 at 4.7 eV. It is already over 1 at 0.3 eV, the lowest energy that is looked at, so no onset is given.", "At 633 nm, depending on the polarisation, it reflects 66% across c and 63% along c, a contrast of 3 points.", "Between 0.5 and 5 eV, a small sphere of it in water absorbs with its most prominent peak at 4.28 eV, where its cross-section for each volume is 72 μm² per μm³ and ε is −1.9 + 5.3i for the polarisation that absorbs most. The sphere's plasmon needs ε₁ near −3.5 and a small ε₂.", "From 4.37 eV to 4.66 eV, ε₁ is negative for one polarisation and positive for another, and that is the widest of several such stretches. But to count as hyperbolic it has to be larger in size than ε₂ in both, and no such range is 0.05 eV wide. Within that stretch it comes nearest at 4.52 eV, where ε is −0.91 + 6.4i across c and 1.1 + 7.8i along c.", "The remaining notes are on the crystal's structure and ground state.", "Learned potentials relaxed some other structures of this formula and put them higher, and DFT didn't calculate them, so one may still be lower."]}, "run_times": {"this_property": ["r²SCAN single point with independent-particle optics (9 atoms, 324 k-points, 140 bands, k·p interpolation between the k-points): 2.0 min on 4 vCPUs (Intel Xeon)."]}}